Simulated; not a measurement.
{"formula": "PdPS4", "space_group": "P-1", "property": "electric field gradients and quadrupole couplings", "method": {"name": "r²SCAN+rVV10", "program": "dft", "known_error": "In our tests on 74 crystals, 83 quadrupole couplings of various elements lay typically 10% from the measured ones, and within 25% four times in five, though small ones can be far off."}, "notes": ["The gradients are for atoms at rest. Vzz is the tensor's principal value of largest size. A coupling is the size of eQVzz/h, for the isotope's tabulated quadrupole moment Q (Stone, IAEA, INDC(NDS)-0833, 2021). A site's number counts its element's sites in the structure's order."], "caution": "Some of these results are doubtful; see the notes after them.", "structure": {"cell": {"a": 6.247, "b": 6.041, "c": 7.657, "alpha": 94.43, "beta": 85.99, "gamma": 83.63}, "sites": [["Pd", "1a", 0, 0, 0], ["Pd", "1h", 0.5, 0.5, 0.5], ["P", "2i", 0.2178, 0.6747, 0.2217], ["S", "2i", 0.0585, 0.1082, 0.7203], ["S", "2i", 0.2306, 0.378, 0.3288], ["S", "2i", 0.2472, 0.676, -0.0435], ["S", "2i", 0.4644, 0.8091, 0.3426]], "relaxed_in": "r²SCAN+rVV10", "starting_structure": "a calculated one from the Alexandria database"}, "values": {"sites": {"Pd1": {"Vzz_1e21_V_per_m2": null}, "Pd2": {"Vzz_1e21_V_per_m2": null}, "P": {"Vzz_1e21_V_per_m2": -1.47, "asymmetry": 0.36}, "S1": {"Vzz_1e21_V_per_m2": 10.5, "asymmetry": 0.41, "Vzz_axis": "at 12° to its shortest bond (to P)", "isotope": "33S", "quadrupole_coupling_size_MHz": 17.6, "highest_NQR_line_MHz": 9.06}, "S2": {"Vzz_1e21_V_per_m2": 13.0, "asymmetry": 0.83, "Vzz_axis": "at 14° to its shortest bond (to P)", "isotope": "33S", "quadrupole_coupling_size_MHz": 21.8, "highest_NQR_line_MHz": 12.1}, "S3": {"Vzz_1e21_V_per_m2": 12.4, "asymmetry": 0.84, "Vzz_axis": "at 14° to its shortest bond (to P)", "isotope": "33S", "quadrupole_coupling_size_MHz": 20.8, "highest_NQR_line_MHz": 11.6}, "S4": {"Vzz_1e21_V_per_m2": 10.4, "asymmetry": 0.15, "Vzz_axis": "towards a neighbouring P", "isotope": "33S", "quadrupole_coupling_size_MHz": 17.5, "highest_NQR_line_MHz": 8.79}}}, "ground_state": {"method": "r²SCAN+rVV10", "program": "dft", "energy_above_hull_meV_per_atom": 118, "magnetic_order": "none"}, "notes_on_the_results": {"notes": ["In 10²¹ V/m², Vzz comes out as +5.34 (asymmetry 0.53) at Pd1 and +5.67 (asymmetry 0.26) at Pd2. That isn't given as a value, since it's what is left of large parts that cancel, on which our codes have disagreed.", "By Löwdin's projections, S1's p orbital along the axis of Vzz holds 1.23 electrons, and the two across it 1.57 each on average; S2's p orbital along the axis of Vzz holds 1.20 electrons, and the two across it 1.62 each on average; S3's p orbital along the axis of Vzz holds 1.21 electrons, and the two across it 1.62 each on average. These counts move charge from anions to cations, so they compare only between sites with like neighbours, and to about 0.03 electron. In our tests such counts followed large changes of a gradient, but not always those of about 10%.", "At P, a coarser mesh of k-points may change the gradient by up to a quarter, or by 0.04 × 10²¹ V/m² where it is small.", "Where the asymmetry is near 1, Vzz's sign and axis say little.", "The remaining notes are on the crystal's structure and ground state.", "The crystal's relaxation moved far from the starting structure."]}, "run_times": {"this_property": ["r²SCAN+rVV10 single point with electric field gradients, 2 runs (12 atoms): 18 s (320 k-points) and 30 s (660 k-points) on 16 vCPUs (AMD EPYC).", "r²SCAN+rVV10 single point (12 atoms, 320 k-points): 23 s on 16 vCPUs (AMD EPYC).", "Together these used 19 vCPU-minutes."]}}